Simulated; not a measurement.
{"material": "amorphous SiO₂/largely crystalline HfO₂ with an oxide layer of 50% Ge and 50% In", "family": "dipole layers between amorphous silica and largely crystalline hafnia", "design": {"dopant": "In", "codopant": "Ge", "share": 50}, "added_cations_1e14_per_cm2": {"Ge": 3.63, "In": 3.63}, "method": "Learned potentials made this structure. NEP89 quenched the two films, and PET-MAD relaxed them, and then, with every mass set to 25 u, melted the middle of the stack at 5000 K, held it at 3200 K for 4.5 ps, cooled it to 1400 K in 9 ps and then to 100 K, and relaxed it. r²SCAN at 500 eV (PAW, Γ point, dipole correction) then relaxed it for up to 12 steps, towards 0.12 eV/Å. Atoms tagged 0 stayed where the potentials put them, and those tagged 2 moved as one body. The undoped stacks' and crystalline oxides' values were calculated beforehand in the DFT code, with the same PAW files. A threshold shift is the vacuum step of a blank, which is the same stack with a layer of HfO₂, less this stack's.", "check_against_measurements": "This method missed its check: for six elements, differences between mean shifts were 0.32 V off, where 0.25 was allowed and predicting no change gives 0.44. That supports a large change's direction, and not its size. The other quantities are unchecked. No measured shift was compared for Ge. No measured shift was compared for In.", "limits": "There is no silicon channel, gate metal or fixed charge, and the layer was put at the interface by hand. The potentials have no explicit long-range electrostatics. PET-MAD's energies favour large dipoles more than r²SCAN's do, so it probably exaggerates differences between layers. The slab's free faces can set its gap. The melt's height is fixed by an assumed volume for each oxide, which the added thickness mostly repeats.", "note": "This is one small glass. Its step scatters from glass to glass by 0.6 to 1.2 V, depending on the layer, so only the mean of many is a prediction. A state's shares are as the DFT code divides it among the atoms, and another division would give other shares.", "zero_of_the_shifts": "The blank only adds HfO₂ to HfO₂, which should shift nothing, yet its vacuum step lies 0.26 ± 0.05 V from that of the stack with no layer, for an unknown cause. So the zero of these shifts is unsure by about that much, and those from the blank were mostly more negative than the measured ones. This layer's mean shift is negative from the blank and positive from the stack with no layer, so the calculation doesn't show which way it moves a threshold.", "threshold_shift_of_all_cells_V": {"mean": -0.031, "standard_error": 0.067, "cells": 126, "mean_from_the_stack_with_no_layer": 0.234}, "r2SCAN": {"vacuum_step_hafnia_less_silica_eV": -0.742, "slab_gap_eV": 2.718, "highest_filled_state_shares": {"O": 0.96, "Si": 0.0, "Hf": 0.04, "Ge": 0.0, "In": 0.0}, "lowest_empty_state_shares": {"O": 0.58, "Si": 0.01, "Hf": 0.08, "Ge": 0.1, "In": 0.23}, "threshold_shift_V": -0.829, "largest_force_left_eV_per_angstrom": 0.108, "dopants": {"Ge": {"effective_coordination_number": 4.1, "oxygen_bond_angstrom": 1.781, "share_of_its_oxygens_on_Si": 0.0, "share_of_its_oxygens_on_Hf": 0.75}, "In": {"effective_coordination_number": 4.68, "oxygen_bond_angstrom": 2.128, "share_of_its_oxygens_on_Si": 0.26, "share_of_its_oxygens_on_Hf": 0.74}}, "Si_O_Si_bridges": 43, "oxygens_on_one_Si": 10, "O_O_bonds": 0}, "structure_from_the_learned_potentials": {"cell_angstrom": [10.5, 10.5, 29.0], "elements": "O Si Si O O Si Si O O Si O O O O O O Si Si O O O O O Si O O O O O Si O O Si Si Si O O O O O Si O Si O O Si O Si O O O O O O Si Si Si O Si O Si O O O O O Si Si Si O O O O O O O Hf O O Hf Hf O Hf O Hf O O Hf O O O Hf O O Hf O Hf O O Hf O O O O Hf O O O Hf Hf O O O Hf O Hf O Hf O O O Hf O Hf O Hf O O O Hf O O Hf O O Hf O Hf O O O Hf O O Ge O O In Ge O Ge O In O O Ge O O O O O O In O O In", "tags": "0111011010010010000011001111000001011000110100110100011000110100110110001221211212112121121222211112112222122112222121112112211212111221221121221111111111111111111111", "positions_angstrom": [[3.617, 1.126, 7.329], [2.587, 3.358, 12.792], [4.592, 10.026, 11.774], [7.985, 0.908, 10.103], [2.63, 7.328, 5.502], [5.588, 10.346, 14.36], [1.412, 1.125, 10.713], [6.095, 4.151, 5.739], [7.866, 7.372, 13.441], [1.507, 3.139, 6.125], [9.418, 0.23, 5.956], [1.898, 8.201, 9.913], [2.141, 4.634, 5.886], [0.182, 6.115, 5.948], [6.189, 2.884, 10.076], [10.441, 2.784, 5.792], [6.279, 2.517, 5.929], [1.749, 6.162, 6.278], [7.219, 9.412, 6.808], [8.988, 1.961, 7.879], [1.116, 10.124, 11.416], [1.691, 2.112, 12.022], [2.459, 2.173, 5.228], [8.832, 9.543, 6.908], [5.87, 4.74, 17.486], [4.272, 8.87, 10.715], [8.271, 6.185, 10.982], [1.174, 7.444, 12.371], [9.32, 8.074, 6.512], [2.61, 7.685, 8.598], [4.846, 8.746, 6.269], [6.202, 2.205, 7.528], [6.778, 5.261, 6.73], [8.219, 5.981, 12.609], [9.443, 6.507, 6.884], [0.054, 1.383, 9.899], [5.55, 0.582, 11.048], [1.699, 2.822, 7.72], [9.465, 6.393, 8.515], [7.808, 2.2, 5.478], [0.648, 5.825, 12.253], [5.611, 6.743, 11.104], [3.26, 8.761, 6.045], [0.312, 5.716, 10.658], [5.09, 1.649, 5.213], [9.194, 1.832, 6.254], [2.676, 1.459, 9.739], [0.894, 8.52, 11.104], [9.324, 9.931, 8.407], [7.065, 10.168, 15.084], [3.969, 6.852, 8.911], [2.619, 8.9, 7.523], [6.53, 4.688, 8.229], [9.906, 8.159, 10.568], [6.781, 1.614, 10.893], [3.077, 2.262, 8.356], [6.088, 8.315, 7.175], [6.265, 6.781, 6.685], [9.566, 6.613, 10.1], [2.39, 2.742, 14.3], [3.602, 1.123, 5.698], [7.234, 2.155, 12.334], [8.343, 5.433, 6.385], [1.749, 6.509, 7.886], [5.497, 9.329, 13.048], [9.731, 5.512, 13.021], [5.746, 3.326, 8.606], [9.228, 0.912, 9.09], [5.03, 7.635, 9.929], [5.972, 8.356, 8.808], [3.092, 10.142, 5.195], [4.138, 3.494, 8.456], [3.143, 7.48, 16.312], [0.325, 7.915, 21.781], [0.374, 9.666, 23.736], [2.92, 4.561, 16.936], [1.74, 9.664, 22.261], [1.998, 9.1, 14.653], [5.22, 1.349, 14.051], [6.989, 2.658, 22.28], [7.747, 7.887, 15.498], [5.577, 0.912, 21.791], [1.297, 1.05, 19.286], [4.129, 9.925, 18.101], [9.58, 4.409, 23.372], [10.405, 0.669, 13.869], [8.432, 9.662, 23.801], [2.313, 4.251, 18.949], [1.097, 10.446, 17.473], [8.1, 4.408, 21.993], [6.939, 5.032, 13.03], [6.988, 6.159, 22.279], [3.175, 9.662, 23.796], [8.434, 6.162, 23.801], [1.739, 2.664, 22.259], [7.141, 9.7, 20.134], [7.682, 7.906, 19.344], [9.899, 1.838, 18.991], [6.792, 6.193, 20.001], [6.992, 9.66, 22.275], [7.48, 0.787, 17.842], [4.169, 4.28, 19.47], [5.618, 2.658, 23.752], [5.573, 4.407, 21.793], [1.738, 6.164, 22.261], [2.855, 7.915, 21.977], [9.384, 6.968, 19.387], [8.103, 7.91, 21.988], [9.579, 7.911, 23.371], [6.088, 4.366, 19.551], [5.272, 1.935, 16.969], [5.574, 7.903, 21.793], [8.433, 2.658, 23.805], [9.581, 0.911, 23.37], [5.619, 6.156, 23.752], [3.392, 2.636, 16.199], [0.323, 4.413, 21.78], [8.113, 0.932, 19.644], [6.925, 8.466, 17.524], [0.753, 7.924, 17.58], [0.376, 2.664, 23.737], [1.817, 0.617, 13.837], [7.026, 2.601, 20.116], [4.322, 4.412, 23.374], [5.618, 9.66, 23.742], [2.842, 9.503, 16.652], [1.729, 6.129, 19.867], [2.857, 0.912, 21.975], [9.404, 9.532, 18.954], [4.322, 7.911, 23.374], [3.689, 6.51, 13.872], [2.393, 2.244, 17.944], [5.873, 10.27, 17.273], [2.853, 4.416, 21.977], [0.375, 6.162, 23.738], [5.948, 3.203, 13.445], [0.328, 0.918, 21.779], [4.323, 0.911, 23.372], [7.357, 2.75, 15.1], [1.725, 2.764, 20.192], [8.105, 0.91, 21.985], [0.633, 7.766, 19.725], [3.176, 2.663, 23.788], [3.176, 6.165, 23.793], [6.466, 3.284, 16.551], [3.328, 0.084, 12.552], [10.032, 2.21, 16.209], [5.582, 6.98, 13.124], [9.6, 3.05, 17.622], [8.77, 6.526, 16.308], [2.372, 7.372, 14.611], [1.543, 9.652, 20.055], [8.798, 1.044, 15.04], [1.044, 6.295, 14.827], [5.025, 3.862, 15.271], [10.196, 9.387, 17.386], [2.723, 0.783, 15.675], [5.978, 6.99, 15.249], [4.745, 9.711, 15.614], [0.23, 4.396, 17.915], [7.91, 3.515, 17.757], [4.16, 3.484, 12.491], [0.192, 6.034, 16.631], [9.272, 9.422, 15.953], [1.785, 4.732, 12.547], [4.499, 5.815, 16.135]]}, "structure_after_r2SCAN": {"cell_angstrom": [10.5, 10.5, 29.0], "elements": "O Si Si O O Si Si O O Si O O O O O O Si Si O O O O O Si O O O O O Si O O Si Si Si O O O O O Si O Si O O Si O Si O O O O O O Si Si Si O Si O Si O O O O O Si Si Si O O O O O O O Hf O O Hf Hf O Hf O Hf O O Hf O O O Hf O O Hf O Hf O O Hf O O O O Hf O O O Hf Hf O O O Hf O Hf O Hf O O O Hf O Hf O Hf O O O Hf O O Hf O O Hf O Hf O O O Hf O O Ge O O In Ge O Ge O In O O Ge O O O O O O In O O In", "tags": "0111011010010010000011001111000001011000110100110100011000110100110110001221211212112121121222211112112222122112222121112112211212111221221121221111111111111111111111", "positions_angstrom": [[3.617, 1.126, 7.329], [2.623, 3.374, 12.732], [4.626, 10.042, 11.726], [8.03, 0.914, 10.104], [2.63, 7.328, 5.502], [5.669, 10.392, 14.311], [1.438, 1.125, 10.701], [6.095, 4.151, 5.739], [7.954, 7.407, 13.381], [1.507, 3.139, 6.125], [9.418, 0.23, 5.956], [1.9, 8.214, 9.901], [2.141, 4.634, 5.886], [0.182, 6.115, 5.948], [6.21, 2.886, 10.071], [10.441, 2.784, 5.792], [6.279, 2.517, 5.929], [1.749, 6.162, 6.278], [7.219, 9.412, 6.808], [8.988, 1.961, 7.879], [1.137, 10.13, 11.399], [1.704, 2.143, 11.981], [2.459, 2.173, 5.228], [8.832, 9.543, 6.908], [6.035, 4.818, 17.368], [4.281, 8.85, 10.717], [8.306, 6.172, 10.968], [1.194, 7.462, 12.344], [9.32, 8.074, 6.512], [2.61, 7.685, 8.598], [4.846, 8.746, 6.269], [6.202, 2.205, 7.528], [6.778, 5.261, 6.73], [8.28, 5.995, 12.592], [9.443, 6.507, 6.884], [0.089, 1.374, 9.869], [5.594, 0.561, 10.971], [1.699, 2.822, 7.72], [9.465, 6.393, 8.515], [7.808, 2.2, 5.478], [0.693, 5.843, 12.237], [5.642, 6.72, 11.067], [3.26, 8.761, 6.045], [0.346, 5.731, 10.64], [5.09, 1.649, 5.213], [9.194, 1.832, 6.254], [2.702, 1.45, 9.73], [0.9, 8.533, 11.091], [9.324, 9.931, 8.407], [7.16, 10.222, 14.993], [3.969, 6.852, 8.911], [2.619, 8.9, 7.523], [6.53, 4.688, 8.229], [9.914, 8.168, 10.557], [6.812, 1.61, 10.865], [3.077, 2.262, 8.356], [6.088, 8.315, 7.175], [6.265, 6.781, 6.685], [9.592, 6.616, 10.091], [2.444, 2.771, 14.241], [3.602, 1.123, 5.698], [7.266, 2.131, 12.31], [8.343, 5.433, 6.385], [1.749, 6.509, 7.886], [5.532, 9.375, 13.006], [9.783, 5.508, 13.007], [5.746, 3.326, 8.606], [9.253, 0.913, 9.081], [5.037, 7.625, 9.919], [5.972, 8.356, 8.808], [3.092, 10.142, 5.195], [4.138, 3.494, 8.456], [3.269, 7.505, 16.246], [0.527, 7.935, 21.628], [0.576, 9.686, 23.583], [3.04, 4.592, 16.833], [1.942, 9.685, 22.108], [2.114, 9.123, 14.58], [5.259, 1.39, 14.021], [7.191, 2.678, 22.127], [7.851, 7.943, 15.437], [5.779, 0.933, 21.638], [1.458, 1.073, 19.18], [4.226, 10.0, 18.04], [9.782, 4.429, 23.219], [10.467, 0.657, 13.791], [8.634, 9.682, 23.649], [2.49, 4.273, 18.841], [1.212, 10.52, 17.355], [8.302, 4.428, 21.84], [6.993, 5.06, 13.006], [7.19, 6.179, 22.126], [3.377, 9.683, 23.643], [8.636, 6.182, 23.648], [1.941, 2.684, 22.106], [7.287, 9.721, 19.989], [7.843, 7.919, 19.226], [10.051, 1.877, 18.883], [6.992, 6.201, 19.867], [7.194, 9.68, 22.122], [7.63, 0.826, 17.712], [4.357, 4.259, 19.314], [5.82, 2.678, 23.599], [5.775, 4.428, 21.64], [1.94, 6.185, 22.108], [3.057, 7.935, 21.824], [9.576, 7.03, 19.21], [8.305, 7.93, 21.835], [9.781, 7.931, 23.218], [6.275, 4.376, 19.426], [5.405, 1.989, 16.895], [5.776, 7.924, 21.64], [8.635, 2.678, 23.652], [9.783, 0.932, 23.217], [5.821, 6.177, 23.599], [3.506, 2.653, 16.099], [0.525, 4.434, 21.627], [8.278, 0.944, 19.51], [7.036, 8.504, 17.43], [0.92, 7.998, 17.443], [0.578, 2.684, 23.584], [1.879, 0.636, 13.794], [7.206, 2.617, 19.983], [4.524, 4.432, 23.221], [5.82, 9.681, 23.59], [2.962, 9.529, 16.594], [1.93, 6.158, 19.719], [3.059, 0.932, 21.822], [9.559, 9.597, 18.857], [4.524, 7.931, 23.221], [3.765, 6.548, 13.776], [2.53, 2.271, 17.825], [5.987, 10.316, 17.226], [3.055, 4.437, 21.825], [0.577, 6.182, 23.585], [5.986, 3.241, 13.369], [0.53, 0.938, 21.627], [4.525, 0.931, 23.219], [7.447, 2.803, 14.995], [1.9, 2.783, 20.06], [8.308, 0.931, 21.832], [0.834, 7.791, 19.586], [3.378, 2.684, 23.635], [3.378, 6.185, 23.64], [6.592, 3.334, 16.458], [3.366, 0.154, 12.459], [10.133, 2.267, 16.098], [5.662, 7.036, 13.075], [9.734, 3.083, 17.532], [8.879, 6.588, 16.235], [2.478, 7.394, 14.571], [1.725, 9.664, 19.909], [8.873, 1.12, 14.943], [1.142, 6.324, 14.768], [5.118, 3.904, 15.184], [10.329, 9.445, 17.281], [2.844, 0.798, 15.59], [6.069, 7.058, 15.177], [4.86, 9.74, 15.576], [0.365, 4.42, 17.839], [8.036, 3.55, 17.659], [4.194, 3.487, 12.416], [0.292, 6.07, 16.58], [9.366, 9.461, 15.876], [1.84, 4.757, 12.501], [4.626, 5.85, 16.073]]}, "run_times": ["melt and quench of 2 cells with the learned potential PET-MAD, 64 runs (166 atoms): 2,093 to 8,731 s each on 4 vCPUs (AMD EPYC, Intel Xeon).", "r²SCAN relaxation, 128 runs (166 atoms): 123 to 1,197 s each on 16 vCPUs (AMD EPYC, Intel Xeon).", "HSE06 single point, 4 runs (166 atoms): 577 to 977 s each on 16 vCPUs (AMD EPYC, Intel Xeon)."]}